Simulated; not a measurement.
{"formula": "Ga4Sb3As", "space_group": "P-43m", "property": "point defect", "of": {"defect": "Sb on As's site"}, "method": {"name": "HSE06 supercell at one k-point, with the atoms held where r²SCAN+rVV10 left them after a search in PBEsol, and corrected for its size", "program": "VASP 6.6.1, with our DFT code for the band gap and the permittivities, and pydefect 0.10.1 for the correction", "known_error": "This sort of defect wasn't checked systematically, but donors' levels deeper than 0.1 eV were 0.3 eV from measured ones on average, and anion vacancies' 0.5 eV."}, "notes": ["An electron that might trap itself beside it wasn't sought. Only the nearest neighbours are listed, so longer bonds may be left out.", "The remaining notes are on the crystal's structure and ground state.", "With spin–orbit coupling a gap in r²SCAN+rVV10 is usually too narrow, so it needn't be nearer the real one than the gap without."], "caution": "Some of these results are doubtful; see the notes after them.", "values": {"host_band_gap_eV": 0.47, "stable_charges": [0], "transition_levels": []}, "structure": {"cell": {"a": 5.993}, "sites": [["Ga", "4e", 0.241, 0.241, 0.241], ["Sb", "3c", 0, 0.5, 0.5], ["As", "1a", 0, 0, 0]], "relaxed_in": "r²SCAN+rVV10", "starting_structure": "an ordered model of a disordered alloy, made by putting other elements into a structure from the Materials Project or the Crystallography Open Database and relaxing it with the learned potential PET-OMat"}, "ground_state": {"method": "r²SCAN+rVV10", "program": "our DFT code", "energy_above_hull_meV_per_atom": 24, "magnetic_order": "none"}, "notes_on_the_results": {"notes": ["Charges from +2 to −2 were calculated, in a supercell of 48 atoms whose images lie 10.4 Å apart. There, at one mean-value k-point, away from Γ, VASP relaxed twelve defect structures with PBEsol, and then, with r²SCAN+rVV10, the best at each charge that the defect held. A relaxation stops, often at its first step in the second functional, once it is predicted to gain under 4 meV more in the first or 8 meV in the second, and that gain is counted. One that runs out of steps may have up to 50 meV left. The size correction (after Kumagai and Oba) uses a static permittivity of 14.5, from our DFT code's perturbation theory with r²SCAN. That functional gives this crystal a direct gap of only 0.37 eV, so the permittivity is a rough one, from a coarse k-mesh that avoids the points of high symmetry.", "VASP then ran HSE06 on one of the defect's structures and on the perfect cell, with the atoms held. Those are the states that were stable in r²SCAN or might become so, and the hybrid hasn't tested any other charge. The valence-band top is the perfect cell's highest level, moved by r²SCAN's step from its k-point to the true top, and the gap of 0.5 eV is HSE06's by our DFT code. Spin–orbit coupling is left out, and may narrow that gap by up to a few tenths of an eV.", "The defect is neutral at every Fermi level, with no level found in the gap. No positive state was found to be stable in the gap. No negative state was found to be stable in the gap.", "Counting from the valence-band top, the study from r²SCAN+rVV10's energies, in the same gap, has no level in the gap.", "At a charge of 0, it has 4 Ga at 2.65 Å, where As had 4 Ga at 2.50 Å.", "The remaining notes are on the crystal's structure and ground state.", "In r²SCAN+rVV10, a gap as narrow as this crystal's is often half the real one, or less."]}, "run_times": {"this_property": ["Our DFT code, r²SCAN single point, 2 runs (8 atoms): 6 s (54 k-points) and 9 s (256 k-points) on 4 vCPUs (AMD EPYC).", "Our DFT code, r²SCAN single point with band energies, 4 runs (8 atoms): from 7 s (108 k-points, bands at 3 k-points) to 15 s (108 k-points, bands at 51 k-points) on 4 vCPUs (AMD EPYC), summing to 39 s.", "Our DFT code, HSE06 single point with band energies, 2 runs (8 atoms, 5×5×5 k-mesh): 58 s (bands at 3 k-points) and 59 s (bands at 1 k-point) on 16 vCPUs (AMD EPYC).", "Our DFT code, r²SCAN DFPT permittivity and Born charges with their ground state (8 atoms, 54 k-points): 1.9 min on 4 vCPUs (AMD EPYC).", "Our DFT code, r²SCAN DFPT Γ-point phonons with their ground state (8 atoms, 54 k-points): 10 min on 4 vCPUs (AMD EPYC).", "pydefect, finite-size charge corrections, 11 runs: 2 to 3 s each on 4 vCPUs (Intel Xeon), summing to 23 s.", "Its runs, timed or not, include those on the perfect crystal, and the semilocal search for the defect's structures."]}}